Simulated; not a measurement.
{"formula": "Ca2LaAg2Sn2", "space_group": "R-3m", "property": "Mössbauer parameters", "of": {"nucleus": "119Sn"}, "method": {"name": "r²SCAN", "program": "dft", "known_error": "In our tests its isomer shifts missed 27 measured ones by 0.12 mm/s on average, and its splittings were typically a quarter off, and too large for tin(II)."}, "notes": ["The parameters are for atoms at rest. Velocities are for the γ ray of 23.87 keV. The splitting has the sign of eQVzz, for the excited level's tabulated quadrupole moment Q of −132 mb (Stone, IAEA, INDC(NDS)-0833, 2021).", "The isomer shift is against CaSnO₃ or SnO₂, from the density at the nucleus by a straight line that is fitted to the measured shifts of 27 sites. How well it ranks similar crystals hasn't been tested.", "Spin–orbit coupling is left out, which can move the gradients at and beside Sn. In our tests it moved some heavy elements' by next to nothing, and Bi's in Bi₂Se₃ by over half."], "values": {"sites": {"Sn": {"isomer_shift_mm_per_s": 1.7, "quadrupole_splitting_mm_per_s": 0.11, "Vzz_1e21_V_per_m2": -1.31, "asymmetry": 0, "Vzz_axis": "along c"}}}, "structure": {"cell": {"a": 4.842, "c": 28.39}, "sites": [["Ca", "6c", 0, 0, 0.1296], ["La", "3a", 0, 0, 0], ["Ag", "6c", 0, 0, 0.4069], ["Sn", "6c", 0, 0, 0.2579]], "relaxed_in": "r²SCAN", "starting_structure": "a calculated one from the Alexandria database"}, "ground_state": {"method": "r²SCAN", "program": "dft", "energy_above_hull_meV_per_atom": 82, "magnetic_order": "none"}, "notes_on_the_results": {"notes": ["By Löwdin's projections, Sn's valence shell holds 1.43 s and 3.56 p electrons, of which the p orbital along the axis of Vzz holds 1.24 electrons, and the two across it 1.16 each on average. These counts move charge from anions to cations, so they compare only between sites with like neighbours, and to about 0.03 electron. In our tests an imbalance of under 0.2 electron followed the gradient poorly. In a few test crystals an s electron was worth about +3.6 mm/s of shift, and a p electron −0.4."]}, "run_times": {"this_property": ["r²SCAN single point with electric field gradients, 2 runs (7 atoms): 16 s (1,323 k-points) and 27 s (2,646 k-points) on 16 vCPUs (Intel Xeon).", "r²SCAN single point (7 atoms, 500 k-points): 41 s on 4 vCPUs (Intel Xeon).", "Together these used 14 vCPU-minutes."]}}